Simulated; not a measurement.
{"material": "amorphous W₆₃Mo₃₇", "nominal_atomic_percent": {"Mo": 37.0, "W": 63.0}, "how_its_cells_were_made": "The learned potential PET-MAD-S 1.6 cooled 6 melts of about 100 atoms (starting temperature 2800 to 3100 K) at 22 to 200 K/ps, with its pressure corrected to DFT's, to 45% of their starting temperature, and then to 300 K in a few ps. VASP, in r²SCAN at one k-point, without spin, then relaxed each glass's atoms and volume at 0 K. So fast a quench leaves more disorder than a real glass has, and the composition may really crystallise or unmix.", "cells": 3, "density": {"method": "The volume that VASP's r²SCAN gave after the learned potential's quench.", "known_error": "Against 31 measured amorphous metals it was 3% high on average, and its root-mean-square error in a change was 9%.", "g_per_cm3": 15.4}, "resistivity": {"method": "Calculated by the Kubo–Greenwood formula, in r²SCAN without spin, by our plane-wave PAW DFT code, at 500 eV on a shifted 3×3×3 mesh. The formula's delta function is broadened to a half-width of 0.1 eV at 1/e of its height. The cells' conductivities are averaged over the axes and then over the cells. The structure is VASP's relaxed one, with no thermal motion, so the temperature enters only by the Fermi function. Spin–orbit coupling, localisation beyond the cell, and a real sample's impurities, voids and surfaces are left out.", "known_error": "It narrowly missed our bar on 93 measured amorphous metals with under 40% of Mn, Fe and Co. It was about 10% low on average, and the root-mean-square error of the logarithm was 26% (32% among films), against 53% for one constant. By a split made afterwards, the 71 that are based on transition metals give 21% against 28%, with 83% of clearly different pairs in the right order, where our bar is 85%. All ten that measure over 300 µΩ cm came out at 0.4 to 0.7 of that. Only one of the 93 held nitrogen, and none was a boride or phosphide of an early transition metal.", "numerical_tests": "In tests on other cells, a 4×4×4 mesh moved seven resistivities by −2 to +7%. In PBEsol, 200 atoms moved three glasses' by about 1%, and raised a better conductor's by 19%. Our own sum on VASP's matrix elements agreed within 3% in three cells, in r²SCAN and PBEsol.", "cautions": ["Some of these results are doubtful; see the notes after them."], "at_300_k_microohm_cm": 124.0, "its_standard_error_over_the_cells": 0.6, "by_cell_microohm_cm": {"1": 124.0, "2": 124.0, "3": 122.0}, "at_other_broadenings_microohm_cm": {"0.05 eV": 125.0, "0.2 eV": 120.0, "0.4 eV": 116.0}, "notes_on_the_results": {"cautions": ["In cells 1 and 2, Bragg reflections are stronger than in most of our glasses, and such partial order can lower the resistivity.", "In cell 2, the program found no broadening at which the conductivity is level at 300 K.", "Among the checked alloys that were calculated at 100 to 200 µΩ cm, one constant did as well as this method (22%), so a small difference from another such alloy may not be real."]}}, "thermal_conductivity": {"method": "The electrons' part is from the same Kubo–Greenwood sums, in r²SCAN without spin, by our plane-wave PAW DFT code. The vibrations' part is by the harmonic theory of Allen and Feldman, in r²SCAN without spin, by our plane-wave PAW DFT code. That relaxed the atoms of cells 1 and 2 again, and found the force constants by perturbation theory, at 500 eV and Γ with the levels smeared by 0.2 eV. They were interpolated to 4×4×4 wavevectors, and the theory's delta function was given a standard deviation of 0.47 to 0.48 meV. The structure is frozen at every temperature. Anharmonicity and the long free paths of sound waves are left out.", "known_error": "It failed our check on 17 totals from laboratories, with a root-mean-square error of the logarithm of 44%, against 42% for a guess from one resistivity for all. Without one paper's three Fe–Sn films, whose values are indirect, those are 27 and 39%. By a split made afterwards, the seven non-magnetic ones, all bulk glasses of Zr or Pd, give 9 and 15%, but are too few to judge by. The electrons' part has the resistivity's error. In five non-magnetic glasses the vibrations' part was 0.4 to 0.8 of what the measured total leaves after the Wiedemann–Franz law. Only room temperature was compared.", "total_at_300_k_w_per_m_k": 6.64, "electrons_part_at_300_k_w_per_m_k": 6.04, "their_lorenz_number_v2_per_k2": 2.49e-08, "vibrations_part_at_300_k_w_per_m_k": 0.6, "total_by_temperature_w_per_m_k": {"100 K": 2.46, "150 K": 3.52, "200 K": 4.55, "250 K": 5.59, "300 K": 6.64, "400 K": 8.79, "500 K": 11.0, "600 K": 13.1}}, "thermopower": {"method": "The same Kubo–Greenwood sums, in r²SCAN without spin, by our plane-wave PAW DFT code.", "known_error": "It isn't converged in the mesh or the broadening, and halving or doubling that flipped its sign in about a third of 270 alloys. In three papers' nine glasses, eight of them based on Ca or Ga, its sign was right, and its root-mean-square error was 4 µV/K, against 6 for guessing zero. It didn't follow their changes with composition.", "at_300_k_microvolt_per_k": 5.1, "its_standard_error_over_the_cells": 0.8, "at_other_broadenings_microvolt_per_k": {"0.05 eV": 7.4, "0.2 eV": 2.2}}, "density_of_states": {"method": "Our sums over the same levels, in r²SCAN without spin, by our plane-wave PAW DFT code, each broadened by exp(−x²/s²) with s = 0.15 eV, and counting both spins.", "known_error": "It wasn't checked against measurements. A measured Sommerfeld coefficient is larger than the bare one, by the electrons' coupling to vibrations and spins.", "at_the_fermi_level_per_ev_and_atom": 0.74, "bare_sommerfeld_coefficient_mj_per_k2_and_mole_of_atoms": 1.7, "by_depth_below_the_fermi_level_per_ev_and_atom": {"0.5 eV": 0.86, "1 eV": 0.95, "1.5 eV": 1.04, "2 eV": 1.15, "2.5 eV": 1.31, "3 eV": 1.36, "3.5 eV": 1.1, "4 eV": 0.77, "4.5 eV": 0.84, "5 eV": 0.89, "5.5 eV": 0.67, "6 eV": 0.27, "6.5 eV": 0.15, "7 eV": 0.1, "7.5 eV": 0.09, "8 eV": 0.04}}, "thermodynamics": {"method": "Our harmonic sums over the modes of cells 1 and 2, in r²SCAN without spin, by our plane-wave PAW DFT code, at constant volume and with no part for electrons or spins.", "known_error": "They weren't checked against measurements. They leave out anharmonicity, expansion, the glass transition and the configurational entropy.", "heat_capacity_j_per_g_k": {"100 K": 0.114, "150 K": 0.138, "200 K": 0.149, "250 K": 0.154, "300 K": 0.157, "400 K": 0.16, "500 K": 0.162, "600 K": 0.163}, "vibrational_entropy_at_300_k_j_per_k_and_mole_of_atoms": 36.5, "zero_point_energy_mev_per_atom": 27.5}, "notes_on_the_results": {"remarks": ["1 of the 6 melts showed Bragg peaks at first, and ended amorphous only when cooled again, faster.", "3 of the 6 melts ended with crystallites or stacked layers, and are left out."]}, "run_times": ["r²SCAN ground state and Kubo–Greenwood sums in our DFT code, 3 runs (100 atoms): 321 to 366 s each on 16 vCPUs (AMD EPYC).", "r²SCAN relaxation, perturbation theory and Allen–Feldman sums in our DFT code, 2 runs (100 atoms): 888 to 1,066 s each on 16 vCPUs (AMD EPYC)."]}